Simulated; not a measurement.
{"formula": "La6MgGe2S14", "space_group": "P3", "property": "elastic stiffness", "method": {"name": "r²SCAN, from the stresses under strains of about 1% with the atoms relaxed, at 0 K", "program": "dft", "known_error": "In our tests of r²SCAN on semiconductors and insulators without moments, the bulk modulus was typically 6% from the measured one (167 crystals), and the shear modulus 4%, mostly too high (57)."}, "notes": ["The constants are the independent ones, in Voigt's notation, with x along a and y in the plane of a and b.", "The first three moduli are a polycrystal's, as Hill's means of Reuss's and Voigt's bounds, and they give the sound speeds and the Debye temperature. The hydrostatic bulk modulus is a single crystal's, in the limit of zero pressure. The minimum conductivity is Cahill's estimate of what vibrations alone would carry in the same solid fully disordered, at high temperature, and isn't the crystal's.", "An elastically stable crystal can still have unstable vibrations.", "The remaining notes are on the crystal's structure and ground state.", "The gap in r²SCAN is typically 20 to 30% too narrow, by our tests."], "structure": {"cell": {"a": 10.406, "c": 5.838}, "sites": [["La", "3d", 0.1244, 0.357, 0], ["La", "3d", 0.3565, 0.2312, 0.4929], ["Mg", "1a", 0, 0, 0.7607], ["Ge", "1b", "1/3", "2/3", 0.4169], ["Ge", "1c", "2/3", "1/3", 0.9077], ["S", "1b", "1/3", "2/3", 0.7895], ["S", "1c", "2/3", "1/3", 0.2812], ["S", "3d", 0.0865, 0.2443, 0.5237], ["S", "3d", 0.1092, 0.5885, 0.2673], ["S", "3d", 0.244, 0.1601, -0.0004], ["S", "3d", 0.5216, 0.1087, 0.7606]], "relaxed_in": "r²SCAN", "starting_structure": "a calculated one from the Alexandria database"}, "values": {"bulk_modulus_GPa": 64.1, "shear_modulus_GPa": 33.4, "young_modulus_GPa": 85.3, "poisson_ratio": 0.28, "elastically_stable": true, "elastic_constants_GPa": {"C11": 107, "C12": 38.5, "C13": 47.2, "C33": 97.6, "C44": 37.9, "C14": -2.0, "C15": 1.5}, "density_g_per_cm3": 4.4, "hydrostatic_bulk_modulus_GPa": 64.1, "bulk_modulus_bounds_GPa": [64.1, 64.1], "shear_modulus_bounds_GPa": [32.9, 33.8], "universal_anisotropy_index": 0.14, "bulk_over_shear_modulus": 1.92, "young_moduli_along_x_y_z_GPa": [80.6, 80.6, 66.9], "linear_compressibilities_along_x_y_z_per_TPa": [5.19, 5.19, 5.22], "longitudinal_sound_speed_km_per_s": 4.97, "transverse_sound_speed_km_per_s": 2.75, "mean_sound_speed_km_per_s": 3.07, "debye_temperature_K": 317, "minimum_lattice_thermal_conductivity_W_per_m_K": 0.7}, "ground_state": {"method": "r²SCAN", "program": "dft", "energy_above_hull_meV_per_atom": 0, "magnetic_order": "none"}, "run_times": {"this_property": ["r²SCAN relaxation in a fixed cell for the elastic constants, 5 runs (23 atoms, 36 k-points): from 36 s (3 steps) to 81 s (5 steps) on 16 vCPUs (AMD EPYC), summing to 5.1 min."]}}